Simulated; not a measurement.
{"formula": "Mg4Pt3Au", "space_group": "P4/mmm", "property": "surface energy and work function", "of": {"face": "(0 0 1)", "terminations": ["Mg, with Pt at 1.68 Å, Mg at 3.40 Å, Pt at 5.11 Å, Mg at 6.81 Å and Pt at 8.54 Å beneath it as cut", "Au, with Mg at 1.89 Å beneath it as cut"]}, "method": {"name": "r²SCAN on a slab", "program": "dft", "known_error": "In our r²SCAN tests, work functions were 0.2 eV too low on average and up to 0.7 (37 faces of 16 crystals), and five elements' mean surface energies within 21% of measurement; compounds' are untested."}, "notes": ["The surface stress is rough: in our test on one face of a metal, it went from 0.8 to 1.9 N/m with the mesh and the thickness.", "The cut breaks 43.9 Mg–Au (2.85 Å) bonds per nm², for the two new faces together.", "The slab's two sides differ, so its energy and stress are their means, and any pair of numbers is in the order of the terminations.", "The slab is bare and stoichiometric. A learned potential (PET-OMat) chose its cut and starting positions, from which r²SCAN relaxed it, with its middle held. A reconstruction may have been missed, and no other thickness was tried.", "The values leave out spin–orbit coupling."], "structure": {"cell": {"a": 3.018, "c": 14.001}, "sites": [["Mg", "2g", 0, 0, 0.1217], ["Mg", "2g", 0, 0, 0.3648], ["Pt", "1c", 0.5, 0.5, 0], ["Pt", "2h", 0.5, 0.5, 0.2449], ["Au", "1d", 0.5, 0.5, 0.5]], "relaxed_in": "r²SCAN", "starting_structure": "a guess, made by putting other elements into another crystal's structure, and relaxing or resizing it with learned potentials", "slab": {"atoms": 8, "thickness_A": 14.0, "surface_cell": {"a": 3.02, "b": 3.02, "gamma": 90.0}}}, "values": {"mean_surface_energy_J_per_m2": 1.18, "work_function_eV": [3.48, 4.67], "mean_tensile_surface_stress_averaged_over_directions_N_per_m": 1.7, "outer_atoms_move_out_from_slab_middle_A": [{"Mg": -0.04}, {"Au": -0.07}]}, "ground_state": {"method": "r²SCAN", "program": "dft", "energy_above_hull_meV_per_atom": 7, "magnetic_order": "none"}, "notes_on_the_results": {"notes": ["Another cut of this face gives 1.19 J/m²."]}, "run_times": {"this_property": ["The learned potential PET-OMat, first guess at the structure, which DFT may not use (8 atoms): 13 s on 4 vCPUs (AMD EPYC).", "The learned potential PET-OMat, screening and relaxations of candidate slabs, 4 runs (at most 112 atoms): from 19 s (1 face) to 3.2 min (15 faces) on 16 vCPUs, summing to 4.7 min.", "r²SCAN relaxation in a fixed cell (8 atoms, 144 k-points, cell with vacuum, 4 steps): 15 s on 4 vCPUs (AMD EPYC).", "r²SCAN relaxation in a fixed cell, 7 runs (cell with vacuum): from 11 s (16 atoms, 72 k-points, 3 steps) to 2.7 min (64 atoms, 24 k-points, 4 steps) on 16 vCPUs, summing to 9.3 min.", "r²SCAN single point, 4 runs (8 atoms): from 22 s (324 k-points, cell with vacuum) to 46 s (1,584 k-points) on 4 vCPUs, summing to 2.2 min.", "r²SCAN single point, 9 runs: from 18 s (16 atoms, 162 k-points, cell with vacuum) to 2.6 min (64 atoms, 36 k-points, cell with vacuum) on 16 vCPUs, summing to 9.6 min.", "Together these used 6.5 vCPU-hours.", "These runs were for 8 cuts of its faces together."]}}